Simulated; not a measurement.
{"material": "FeB₄ on Ge(110)", "family": "metallic compounds on silicon and germanium", "design": {"semiconductor": "Ge", "face": "(110)", "contact": "FeB4"}, "name": "FeB₄ on Ge(110)", "semiconductor": "Ge", "semiconductor_face": "(110)", "contact": "FeB4", "contact_structure": "relaxed from COD 1512396", "contact_space_group": "Pnnm", "spin": "none, so any magnetic order is left out", "terminating_element": null, "segregated_element": null, "method": "Periodic cells of alternating semiconductor and contact, each with two interfaces and its own orientation of the contact, which takes the strain. The learned potential PET-MAD chose each cell's endings and arrangement. Our DFT code then relaxed all but the semiconductor's middle in r²SCAN (PAW, 480 eV). A barrier joins r²SCAN's Fermi level to the bulk's HSE06 band edges through the electrostatic potential in that middle, with spin–orbit coupling in the valence edge. It and the interface energy are means of the cell's two interfaces. The interface energy is against the bulk semiconductor and the strained contact, whose strain energy is the learned potential's, at the chemical potentials given, which are in the middle of any range that is left free, and against the pure element for any added atoms. That with no reservoir has each cell at the potentials that favour it least, of those that the two crystals allow. A relaxation has settled once its forces are under 0.12 eV/Å and the next step promises under 0.03 eV, or once they are under 0.35 eV/Å and two steps have gained under 0.03 eV.", "check_against_measurements": {"summary": "This method failed its comparison with measurements on such contacts. Against published barriers of 12 compound contacts on Si and Ge, half of them sputtered nitrides and most with one reading, it was 0.30 eV off (root mean square). The difference between two contacts was 0.36 eV off, which is worse than the 0.26 eV of predicting none, and had the right sign in only 7 of 18 pairs that differ by 0.2 eV or more. Three of the nitrides, including the worst miss, had an amorphous layer at the interface, which the calculation lacks, but it fails without them too. SiGe and interface energies are unchecked. So these values are this method's, and aren't known to be a real contact's.", "properties": {}}, "known_limit": "In the comparison with measurements, six of the seven contacts on Ge whose electron barriers were calculated under 0.35 eV measure 0.49 to 0.60 eV. So a low calculated electron barrier on Ge, or a high one for holes, is probably not a real contact's.", "notes": ["with one cell, the barrier is that of the arrangement found, and another search could give a different one", "every interface is clean and at 0 K; the search lets the outer 3 to 4 Å of each crystal mix, which for a reactive metal can take up most or all of the contact, as that may be only 11 Å thick", "the search is short and can miss the lowest arrangement, and the barriers have no image lowering or band bending", "the k-mesh is shifted to leave out the zone's centre, so states at a band's very edge aren't sampled; a negative barrier means that the Fermi level lies in the band, and its size is rough", "VASP supplied the band edges' small steps from the k-mesh to the true extrema, and the spin–orbit shift"], "electron_barrier_eV": 0.51, "hole_barrier_eV": 0.14, "hse06_band_gap_eV": 0.65, "interface_energy_J_per_m2": 1.46, "interface_energy_with_no_reservoir_J_per_m2": 1.62, "values_are": "means over the cells", "cells_without_a_result": 0, "barrier_standard_error_eV": 0.14, "barrier_standard_error_is": "from the 0.14 eV by which such a contact's cells usually scatter", "chemical_potentials_against_the_elements_eV": {"Ge": 0.0, "Fe": -0.23, "B": -0.06}, "cells": [{"contact_face": "(100)", "contact_strains_percent": [1.9, -5.3], "area_angstrom2": 91.1, "formula": "B120Fe38Ge113", "electron_barrier_eV": 0.51, "hole_barrier_eV": 0.14, "interface_energy_J_per_m2": 1.46, "k_mesh": [6, 2, 1], "largest_force_eV_per_angstrom": 0.075, "relaxation_settled": true, "thickest_mixed_layer_angstrom": 0.0, "contact_atoms": 158, "contact_atoms_over_3.6_angstrom_from_the_semiconductors": 100, "structure_from_the_learned_potential": {"lattice_angstrom": [[0.0, 5.676, 0.0], [-16.053, 0.0, 0.0], [-6.117, 1.066, 41.169]], "species": ["B", "B", "B", "B", "B", "B", "Fe", "Fe", "Fe", "Fe", "Fe", "Fe", "B", "B", "B", "B", "B", "B", "B", "B", "B", "B", "B", "B", "B", "B", "B", "B", "B", "B", "B", "B", "B", "B", "B", "B", "Fe", "Fe", "Fe", "Fe", "Fe", "Fe", "Fe", "Ge", "Ge", "Ge", "Ge", "Ge", "Ge", "Ge", "Ge", "Ge", "Ge", "Ge", "Ge", "Ge", "Ge", "Ge", "Ge", "Ge", "Ge", "Ge", "Ge", "Ge", "Ge", "Ge", "Ge", "Ge", "Ge", "Ge", "Ge", "Ge", "Ge", "Ge", "Ge", "Ge", "Ge", "Ge", "Ge", "Ge", "Ge", "Ge", "Ge", "Ge", "Ge", "Ge", "Ge", "Ge", "Ge", "Ge", "Ge", "Ge", "Ge", "Ge", "Ge", "Ge", "Ge", "Ge", "Ge", "Ge", "Ge", "Ge", "Ge", "Ge", "Ge", "Ge", "Ge", "Ge", "Ge", "Ge", "Ge", "Ge", "Ge", "Ge", "Ge", "Ge", "Ge", "Ge", "Ge", "Ge", "Ge", "Ge", "Ge", "Ge", "Ge", "Ge", "Ge", "Ge", "Ge", "Ge", "Ge", "Ge", "Ge", "Ge", "Ge", "Ge", "Ge", "Ge", "Ge", "Ge", "Ge", "Ge", "Ge", "Ge", "Ge", "Ge", "Ge", "Ge", "Ge", "Ge", "Ge", "Ge", "Ge", "Ge", "Ge", "Ge", "Fe", "Fe", "Fe", "Fe", "Fe", "Fe", "Fe", "B", "B", "B", "B", "B", "B", "B", "B", "B", "B", "B", "B", "B", "B", "B", "B", "B", "B", "B", "B", "B", "B", "B", "B", "Fe", "Fe", "Fe", "Fe", "Fe", "Fe", "B", "B", "B", "B", "B", "B", "B", "B", "B", "B", "B", "B", "B", "B", "B", "B", "B", "B", "B", "B", "B", "B", "B", "B", "Fe", "Fe", "Fe", "Fe", "Fe", "Fe", "B", "B", "B", "B", "B", "B", "B", "B", "B", "B", "B", "B", "B", "B", "B", "B", "B", "B", "B", "B", "B", "B", "B", "B", "Fe", "Fe", "Fe", "Fe", "Fe", "Fe", "B", "B", "B", "B", "B", "B", "B", "B", "B", "B", "B", "B", "B", "B", "B", "B", "B", "B"], "cartesian_positions_angstrom": [[-11.434, 0.254, -18.834], [-6.092, 0.256, -18.848], [-0.741, 0.262, -18.814], [-0.727, 3.1, -18.789], [-6.078, 3.09, -18.83], [-11.434, 3.08, -18.791], [-9.46, 0.28, -18.102], [-4.123, 3.064, -18.126], [-14.824, 0.277, -18.078], [-4.101, 0.284, -18.11], [-14.824, 3.074, -18.063], [-9.473, 3.047, -18.067], [-7.481, 0.243, -17.334], [-2.113, 3.099, -17.308], [-12.855, 0.248, -17.291], [-2.12, 0.264, -17.327], [-12.849, 3.077, -17.218], [-7.484, 3.084, -17.192], [-11.137, 0.241, -16.999], [-0.442, 0.266, -16.968], [-5.784, 0.254, -16.991], [-11.144, 3.076, -16.878], [-0.435, 3.118, -16.86], [-3.118, 4.545, -16.884], [-5.75, 3.084, -16.825], [-3.132, 1.651, -16.831], [-8.489, 1.662, -16.732], [-13.871, 4.517, -16.706], [-13.866, 1.687, -16.635], [-8.512, 4.526, -16.66], [-4.818, 4.528, -16.708], [-10.161, 4.51, -16.635], [-15.531, 1.685, -16.609], [-4.816, 1.658, -16.624], [-15.509, 4.545, -16.53], [-10.152, 1.661, -16.536], [-12.084, 4.538, -15.99], [-6.72, 4.567, -15.96], [-1.412, 4.559, -15.946], [-1.421, 1.663, -15.932], [-6.725, 1.574, -15.915], [-12.069, 1.578, -15.866], [-3.812, 3.145, -15.624], [-8.072, 5.645, -14.391], [-14.092, 1.405, -14.35], [-0.128, -0.001, -14.304], [-10.108, 1.375, -14.252], [-5.28, 1.554, -14.08], [-3.824, 5.042, -14.06], [-12.113, 5.556, -13.983], [-2.606, 1.689, -13.959], [-14.143, 2.857, -12.26], [-9.966, 2.861, -12.234], [-7.935, 4.29, -12.237], [-0.08, 4.331, -12.14], [-12.058, 4.175, -12.017], [-5.947, 2.804, -12.007], [-2.027, 2.84, -11.865], [-3.997, 4.238, -11.789], [-14.064, 1.444, -10.172], [-10.009, 1.426, -10.175], [-8.032, 5.622, -10.126], [-12.045, 0.01, -10.077], [-16.022, 5.638, -10.05], [-6.068, 1.414, -10.005], [-1.956, 1.384, -9.937], [-4.022, 0.072, -9.921], [-10.038, 2.805, -8.088], [-14.025, 2.807, -8.081], [-8.058, 4.268, -8.055], [-12.033, 4.268, -8.05], [-16.012, 4.25, -8.024], [-6.054, 2.847, -8.016], [-4.022, 4.245, -7.997], [-1.983, 2.858, -7.994], [-14.047, 1.419, -6.02], [-10.033, 1.419, -6.02], [-6.02, 1.419, -6.02], [-2.007, 1.419, -6.02], [-12.04, 0.0, -6.02], [-8.027, 0.0, -6.02], [-4.013, 0.0, -6.02], [0.0, 0.0, -6.02], [-12.04, 4.257, -4.013], [-8.027, 4.257, -4.013], [-4.013, 4.257, -4.013], [0.0, 4.257, -4.013], [-10.033, 2.838, -4.013], [-6.02, 2.838, -4.013], [-2.007, 2.838, -4.013], [-14.047, 2.838, -4.013], [-10.033, 1.419, -2.007], [-6.02, 1.419, -2.007], [-2.007, 1.419, -2.007], [-14.047, 1.419, -2.007], [-8.027, 0.0, -2.007], [-4.013, 0.0, -2.007], [0.0, 0.0, -2.007], [-12.04, 0.0, -2.007], [-8.027, 4.257, 0.0], [-4.013, 4.257, 0.0], [0.0, 4.257, 0.0], [-12.04, 4.257, 0.0], [-6.02, 2.838, 0.0], [-2.007, 2.838, 0.0], [-14.047, 2.838, 0.0], [-10.033, 2.838, 0.0], [-6.02, 1.419, 2.007], [-2.007, 1.419, 2.007], [-14.047, 1.419, 2.007], [-10.033, 1.419, 2.007], [-4.013, 0.0, 2.007], [0.0, 0.0, 2.007], [-12.04, 0.0, 2.007], [-8.027, 0.0, 2.007], [-4.013, 4.257, 4.013], [0.0, 4.257, 4.013], [-12.04, 4.257, 4.013], [-8.027, 4.257, 4.013], [-2.007, 2.838, 4.013], [-14.047, 2.838, 4.013], [-10.033, 2.838, 4.013], [-6.02, 2.838, 4.013], [-2.007, 1.419, 6.02], [-14.047, 1.419, 6.02], [-10.033, 1.419, 6.02], [-6.02, 1.419, 6.02], [0.0, 0.0, 6.02], [-12.04, 0.0, 6.02], [-8.027, 0.0, 6.02], [-4.013, 0.0, 6.02], [-16.008, 4.227, 7.987], [-8.072, 4.21, 7.998], [-13.967, 2.881, 7.999], [-4.042, 4.234, 8.022], [-6.064, 2.826, 8.032], [-2.002, 2.883, 8.022], [-10.075, 2.785, 8.068], [-12.019, 4.33, 8.127], [-16.025, 0.178, 9.791], [-4.011, 0.097, 9.922], [-6.071, 1.389, 10.02], [-8.007, 5.524, 10.044], [-10.054, 1.252, 10.04], [-2.01, 1.497, 10.041], [-14.044, 1.582, 10.064], [-12.147, 5.615, 10.309], [-9.98, 2.539, 12.076], [-7.962, 4.095, 12.116], [-15.739, 5.316, 12.108], [-3.918, 5.392, 12.319], [-6.266, 2.204, 12.349], [-14.233, 2.672, 12.371], [-12.058, 3.964, 12.386], [-1.7, 1.527, 12.714], [-1.806, 4.004, 12.818], [-7.305, 5.621, 13.844], [-15.514, 1.315, 13.945], [-10.136, 4.097, 13.997], [-4.88, 1.272, 14.051], [-15.533, 4.136, 14.028], [-4.867, 4.184, 14.084], [-10.112, 1.374, 14.074], [-13.561, 1.331, 14.644], [-2.906, 1.307, 14.707], [-13.602, 4.158, 14.738], [-8.25, 4.148, 14.793], [-2.905, 4.143, 14.78], [-11.942, 4.189, 14.733], [-8.249, 1.37, 14.836], [-11.925, 1.326, 14.804], [-1.23, 1.301, 14.889], [-1.243, 4.141, 14.927], [-6.564, 4.144, 14.989], [-9.182, 5.581, 14.983], [-6.562, 1.377, 15.018], [-3.884, 2.724, 15.02], [-14.569, 5.59, 15.022], [-14.58, 2.718, 15.083], [-9.229, 2.759, 15.134], [-3.886, 5.566, 15.132], [-10.917, 5.582, 15.33], [-10.94, 2.744, 15.386], [-0.222, 2.713, 15.42], [-0.21, 5.57, 15.434], [-5.582, 5.579, 15.449], [-5.543, 2.748, 15.488], [-12.912, 5.571, 16.192], [-12.911, 2.74, 16.198], [-2.198, 5.595, 16.232], [-7.539, 2.767, 16.255], [-2.202, 2.703, 16.242], [-7.55, 5.566, 16.302], [-14.886, 5.58, 16.903], [-4.183, 2.733, 16.94], [-9.522, 5.58, 16.951], [-14.884, 2.727, 16.931], [-9.525, 2.75, 16.984], [-4.154, 5.577, 16.985], [-11.2, 2.746, 17.238], [-5.832, 2.741, 17.315], [-0.495, 2.725, 17.274], [-11.178, 5.572, 17.193], [-5.822, 5.582, 17.294], [-0.488, 5.575, 17.268], [-13.862, 1.311, 17.369], [-8.514, 1.324, 17.428], [-3.164, 1.322, 17.425], [-13.869, 4.16, 17.369], [-8.516, 4.166, 17.444], [-3.156, 4.145, 17.406], [-12.19, 1.313, 17.756], [-6.841, 1.323, 17.825], [-1.49, 1.313, 17.804], [-12.194, 4.166, 17.758], [-6.837, 4.166, 17.828], [-1.49, 4.153, 17.785], [-15.536, 1.313, 18.488], [-10.193, 1.321, 18.483], [-4.83, 1.315, 18.52], [-15.539, 4.154, 18.475], [-10.192, 4.163, 18.491], [-4.826, 4.163, 18.514], [-13.544, 1.312, 19.206], [-8.18, 1.323, 19.236], [-2.829, 1.316, 19.246], [-13.544, 4.157, 19.201], [-8.18, 4.159, 19.243], [-2.831, 4.152, 19.233], [-11.876, 1.315, 19.588], [-6.504, 1.32, 19.631], [-1.156, 1.311, 19.622], [-11.874, 4.16, 19.586], [-6.501, 4.161, 19.629], [-1.157, 4.156, 19.609], [-14.54, 2.739, 19.684], [-9.189, 2.741, 19.689], [-3.83, 2.739, 19.714], [-14.542, 5.568, 19.695], [-9.186, 5.58, 19.692], [-3.827, 5.572, 19.726], [-10.867, 2.737, 20.055], [-5.502, 2.741, 20.098], [-0.156, 2.738, 20.076], [-10.864, 5.576, 20.066], [-5.501, 5.575, 20.106], [-0.157, 5.564, 20.092], [-12.865, 2.743, 20.791], [-7.511, 2.743, 20.812], [-2.152, 2.743, 20.819], [-12.864, 5.567, 20.802], [-7.51, 5.578, 20.819], [-2.151, 5.563, 20.838], [-14.86, 2.743, 21.509], [-9.517, 2.743, 21.493], [-4.166, 2.742, 21.53], [-14.865, 5.559, 21.53], [-9.518, 5.579, 21.503], [-4.162, 5.57, 21.547], [-11.198, 2.741, 21.862], [-5.841, 2.749, 21.915], [-0.482, 2.742, 21.899], [-11.19, 5.576, 21.881], [-5.832, 5.576, 21.934], [-0.475, 5.56, 21.93], [-13.875, 1.315, 22.016], [-8.515, 1.325, 22.009], [-3.17, 1.325, 22.051], [-13.85, 4.149, 22.104], [-8.5, 4.158, 22.043], [-3.165, 4.144, 22.087]]}, "structure_relaxed_in_r2scan": {"lattice_angstrom": [[0.0, 5.676, 0.0], [-16.053, 0.0, 0.0], [-6.157, 1.005, 41.083]], "species": ["B", "B", "B", "B", "B", "B", "Fe", "Fe", "Fe", "Fe", "Fe", "Fe", "B", "B", "B", "B", "B", "B", "B", "B", "B", "B", "B", "B", "B", "B", "B", "B", "B", "B", "B", "B", "B", "B", "B", "B", "Fe", "Fe", "Fe", "Fe", "Fe", "Fe", "Fe", "Ge", "Ge", "Ge", "Ge", "Ge", "Ge", "Ge", "Ge", "Ge", "Ge", "Ge", "Ge", "Ge", "Ge", "Ge", "Ge", "Ge", "Ge", "Ge", "Ge", "Ge", "Ge", "Ge", "Ge", "Ge", "Ge", "Ge", "Ge", "Ge", "Ge", "Ge", "Ge", "Ge", "Ge", "Ge", "Ge", "Ge", "Ge", "Ge", "Ge", "Ge", "Ge", "Ge", "Ge", "Ge", "Ge", "Ge", "Ge", "Ge", "Ge", "Ge", "Ge", "Ge", "Ge", "Ge", "Ge", "Ge", "Ge", "Ge", "Ge", "Ge", "Ge", "Ge", "Ge", "Ge", "Ge", "Ge", "Ge", "Ge", "Ge", "Ge", "Ge", "Ge", "Ge", "Ge", "Ge", "Ge", "Ge", "Ge", "Ge", "Ge", "Ge", "Ge", "Ge", "Ge", "Ge", "Ge", "Ge", "Ge", "Ge", "Ge", "Ge", "Ge", "Ge", "Ge", "Ge", "Ge", "Ge", "Ge", "Ge", "Ge", "Ge", "Ge", "Ge", "Ge", "Ge", "Ge", "Ge", "Ge", "Ge", "Ge", "Ge", "Ge", "Fe", "Fe", "Fe", "Fe", "Fe", "Fe", "Fe", "B", "B", "B", "B", "B", "B", "B", "B", "B", "B", "B", "B", "B", "B", "B", "B", "B", "B", "B", "B", "B", "B", "B", "B", "Fe", "Fe", "Fe", "Fe", "Fe", "Fe", "B", "B", "B", "B", "B", "B", "B", "B", "B", "B", "B", "B", "B", "B", "B", "B", "B", "B", "B", "B", "B", "B", "B", "B", "Fe", "Fe", "Fe", "Fe", "Fe", "Fe", "B", "B", "B", "B", "B", "B", "B", "B", "B", "B", "B", "B", "B", "B", "B", "B", "B", "B", "B", "B", "B", "B", "B", "B", "Fe", "Fe", "Fe", "Fe", "Fe", "Fe", "B", "B", "B", "B", "B", "B", "B", "B", "B", "B", "B", "B", "B", "B", "B", "B", "B", "B"], "cartesian_positions_angstrom": [[-11.444, 0.296, -18.808], [-6.091, 0.289, -18.819], [-0.739, 0.293, -18.818], [-0.728, 3.113, -18.799], [-6.086, 3.108, -18.782], [-11.45, 3.086, -18.771], [-9.473, 0.395, -18.114], [-4.109, 3.026, -18.104], [-14.829, 0.389, -18.116], [-4.09, 0.372, -18.086], [-14.841, 3.009, -18.086], [-9.493, 2.989, -18.087], [-7.488, 0.276, -17.269], [-2.119, 3.109, -17.237], [-12.84, 0.282, -17.266], [-2.124, 0.295, -17.279], [-12.831, 3.069, -17.207], [-7.466, 3.096, -17.165], [-11.114, 0.263, -16.933], [-0.418, 0.284, -16.941], [-5.783, 0.292, -16.963], [-11.123, 3.087, -16.817], [-0.41, 3.118, -16.791], [-3.118, 4.552, -16.855], [-5.745, 3.104, -16.786], [-3.116, 1.688, -16.713], [-8.497, 1.709, -16.652], [-13.874, 4.514, -16.676], [-13.86, 1.701, -16.6], [-8.518, 4.527, -16.557], [-4.81, 4.567, -16.702], [-10.125, 4.523, -16.597], [-15.503, 1.709, -16.534], [-4.813, 1.67, -16.547], [-15.48, 4.555, -16.542], [-10.131, 1.686, -16.456], [-12.083, 4.55, -16.021], [-6.706, 4.589, -15.936], [-1.373, 4.588, -15.936], [-1.366, 1.651, -15.882], [-6.721, 1.606, -15.882], [-12.068, 1.61, -15.828], [-3.912, 3.207, -15.592], [-7.974, 5.709, -14.3], [-14.055, 1.388, -14.36], [-0.116, 0.025, -14.254], [-10.078, 1.367, -14.211], [-5.29, 1.573, -14.013], [-3.844, 5.077, -13.98], [-12.001, 5.479, -13.984], [-2.644, 1.695, -13.959], [-14.147, 2.854, -12.259], [-9.957, 2.884, -12.216], [-7.925, 4.326, -12.183], [-0.094, 4.33, -12.124], [-12.069, 4.178, -11.967], [-5.965, 2.808, -11.946], [-2.036, 2.823, -11.854], [-4.002, 4.213, -11.733], [-14.077, 1.443, -10.161], [-10.004, 1.431, -10.159], [-8.03, 5.629, -10.074], [-12.045, 0.033, -10.054], [-16.031, 5.634, -10.034], [-6.067, 1.405, -9.967], [-1.956, 1.38, -9.923], [-4.019, 0.078, -9.898], [-10.04, 2.813, -8.079], [-14.032, 2.815, -8.076], [-8.056, 4.258, -8.033], [-12.038, 4.267, -8.045], [-16.021, 4.246, -8.016], [-6.048, 2.853, -8.001], [-4.019, 4.24, -7.987], [-1.986, 2.858, -7.988], [-14.047, 1.419, -6.02], [-10.033, 1.419, -6.02], [-6.02, 1.419, -6.02], [-2.007, 1.419, -6.02], [-12.04, 0.0, -6.02], [-8.027, 0.0, -6.02], [-4.013, 0.0, -6.02], [0.0, 0.0, -6.02], [-12.04, 4.257, -4.013], [-8.027, 4.257, -4.013], [-4.013, 4.257, -4.013], [0.0, 4.257, -4.013], [-10.033, 2.838, -4.013], [-6.02, 2.838, -4.013], [-2.007, 2.838, -4.013], [-14.047, 2.838, -4.013], [-10.033, 1.419, -2.007], [-6.02, 1.419, -2.007], [-2.007, 1.419, -2.007], [-14.047, 1.419, -2.007], [-8.027, 0.0, -2.007], [-4.013, 0.0, -2.007], [0.0, 0.0, -2.007], [-12.04, 0.0, -2.007], [-8.027, 4.257, 0.0], [-4.013, 4.257, 0.0], [0.0, 4.257, 0.0], [-12.04, 4.257, 0.0], [-6.02, 2.838, 0.0], [-2.007, 2.838, 0.0], [-14.047, 2.838, 0.0], [-10.033, 2.838, 0.0], [-6.02, 1.419, 2.007], [-2.007, 1.419, 2.007], [-14.047, 1.419, 2.007], [-10.033, 1.419, 2.007], [-4.013, 0.0, 2.007], [0.0, 0.0, 2.007], [-12.04, 0.0, 2.007], [-8.027, 0.0, 2.007], [-4.013, 4.257, 4.013], [0.0, 4.257, 4.013], [-12.04, 4.257, 4.013], [-8.027, 4.257, 4.013], [-2.007, 2.838, 4.013], [-14.047, 2.838, 4.013], [-10.033, 2.838, 4.013], [-6.02, 2.838, 4.013], [-2.007, 1.419, 6.02], [-14.047, 1.419, 6.02], [-10.033, 1.419, 6.02], [-6.02, 1.419, 6.02], [0.0, 0.0, 6.02], [-12.04, 0.0, 6.02], [-8.027, 0.0, 6.02], [-4.013, 0.0, 6.02], [-16.013, 4.213, 7.975], [-8.033, 4.229, 8.008], [-13.972, 2.865, 8.004], [-4.018, 4.225, 7.991], [-6.032, 2.834, 8.017], [-1.998, 2.872, 7.99], [-10.056, 2.808, 8.07], [-12.025, 4.317, 8.121], [-16.041, 0.165, 9.774], [-3.948, 0.09, 9.865], [-5.98, 1.433, 10.019], [-7.967, 5.606, 10.024], [-10.07, 1.271, 10.047], [-1.992, 1.545, 10.024], [-14.032, 1.528, 10.043], [-12.138, 5.573, 10.319], [-9.749, 2.496, 12.111], [-7.869, 4.103, 11.989], [-15.871, 5.35, 12.116], [-3.892, 5.328, 12.271], [-5.881, 2.561, 12.225], [-14.304, 2.626, 12.318], [-12.129, 3.953, 12.506], [-1.814, 1.463, 12.731], [-1.821, 3.913, 12.831], [-7.443, 5.468, 13.843], [-15.547, 1.312, 13.968], [-10.195, 4.052, 13.992], [-4.852, 1.288, 13.993], [-15.582, 4.08, 14.002], [-4.888, 4.106, 14.047], [-10.191, 1.33, 14.084], [-13.59, 1.29, 14.672], [-2.914, 1.271, 14.774], [-13.635, 4.132, 14.688], [-8.302, 4.065, 14.839], [-2.938, 4.114, 14.785], [-11.988, 4.168, 14.756], [-8.301, 1.322, 14.706], [-11.991, 1.283, 14.812], [-1.272, 1.271, 14.915], [-1.278, 4.11, 14.938], [-6.617, 4.075, 14.966], [-9.234, 5.532, 14.957], [-6.612, 1.339, 14.792], [-3.902, 2.689, 15.03], [-14.607, 5.548, 14.966], [-14.606, 2.694, 15.044], [-9.283, 2.69, 15.11], [-3.93, 5.538, 15.08], [-10.959, 5.537, 15.347], [-10.995, 2.711, 15.382], [-0.256, 2.681, 15.42], [-0.252, 5.542, 15.404], [-5.654, 5.55, 15.332], [-5.601, 2.685, 15.421], [-12.976, 5.442, 16.231], [-12.96, 2.802, 16.253], [-2.247, 5.527, 16.254], [-7.59, 2.6, 16.252], [-2.251, 2.7, 16.261], [-7.59, 5.632, 16.312], [-14.934, 5.542, 16.914], [-4.214, 2.688, 16.958], [-9.58, 5.528, 16.92], [-14.934, 2.7, 16.942], [-9.574, 2.704, 16.983], [-4.184, 5.544, 16.983], [-11.241, 2.706, 17.217], [-5.868, 2.693, 17.252], [-0.54, 2.691, 17.249], [-11.23, 5.536, 17.171], [-5.849, 5.538, 17.198], [-0.533, 5.536, 17.232], [-13.912, 1.276, 17.328], [-8.584, 1.267, 17.423], [-3.207, 1.28, 17.394], [-13.942, 4.128, 17.4], [-8.55, 4.126, 17.354], [-3.208, 4.112, 17.394], [-12.239, 1.272, 17.695], [-6.877, 1.272, 17.774], [-1.531, 1.271, 17.752], [-12.238, 4.132, 17.754], [-6.879, 4.122, 17.72], [-1.528, 4.119, 17.746], [-15.59, 1.265, 18.483], [-10.255, 1.277, 18.463], [-4.888, 1.273, 18.497], [-15.599, 4.128, 18.487], [-10.239, 4.125, 18.466], [-4.89, 4.123, 18.476], [-13.608, 1.274, 19.204], [-8.254, 1.282, 19.24], [-2.897, 1.271, 19.238], [-13.607, 4.126, 19.239], [-8.248, 4.125, 19.206], [-2.904, 4.123, 19.237], [-11.933, 1.275, 19.547], [-6.573, 1.279, 19.57], [-1.22, 1.27, 19.577], [-11.926, 4.126, 19.558], [-6.574, 4.127, 19.555], [-1.225, 4.123, 19.575], [-14.605, 2.698, 19.665], [-9.255, 2.707, 19.654], [-3.901, 2.699, 19.67], [-14.602, 5.537, 19.7], [-9.244, 5.535, 19.669], [-3.893, 5.534, 19.707], [-10.931, 2.701, 19.99], [-5.579, 2.708, 19.991], [-0.228, 2.701, 19.998], [-10.923, 5.542, 20.022], [-5.574, 5.534, 20.028], [-0.225, 5.531, 20.047], [-12.919, 2.692, 20.734], [-7.57, 2.704, 20.743], [-2.221, 2.702, 20.736], [-12.916, 5.54, 20.777], [-7.56, 5.54, 20.774], [-2.212, 5.526, 20.802], [-14.903, 2.709, 21.472], [-9.557, 2.714, 21.46], [-4.202, 2.704, 21.47], [-14.911, 5.522, 21.551], [-9.558, 5.54, 21.499], [-4.198, 5.53, 21.554], [-11.259, 2.709, 21.813], [-5.902, 2.712, 21.814], [-0.55, 2.704, 21.813], [-11.228, 5.538, 21.883], [-5.87, 5.536, 21.905], [-0.527, 5.527, 21.933], [-13.915, 1.28, 22.007], [-8.548, 1.289, 21.972], [-3.203, 1.294, 22.012], [-13.895, 4.113, 22.079], [-8.531, 4.123, 22.024], [-3.204, 4.098, 22.047]]}}], "notes_on_the_results": {"notes": ["the search could add or remove atoms at the chemical potentials given, as if from a reservoir, and the interface energy includes what that gained; had the two crystals been their only source, with pure elements left over, the same cells would give 1.62 J/m², or less if those elements reacted in turn"]}, "run_times": ["structure search with the learned potential PET-MAD, 9 runs (260 to 392 atoms): 1,476 to 2,857 s each on 16 vCPUs (AMD EPYC, Intel Xeon).", "r²SCAN relaxation in our DFT code (271 atoms): 903 s on 60 vCPUs (Intel Xeon).", "r²SCAN single point in our DFT code (271 atoms): 866 s on 60 vCPUs (AMD EPYC)."]}